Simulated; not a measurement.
{"formula": "In2PaBr6", "space_group": "P2_1/c", "property": "magnetic ground state among collinear orders", "method": {"name": "r²SCAN+rVV10", "program": "dft", "known_error": "On compounds of Ce, Yb and the actinides in our tests, it told rightly whether a magnet has a net moment or is an antiferromagnet in 29 of 41, and gave moments to 30 of 43 that have no magnetic order. Its competing phases and elements may have used any of our builds. Put on one zero, their energies agreed within 0.13 meV per atom in nine of ten, but about one magnetic run in fifty ended in another state."}, "notes": ["The moments are spins alone, and a site's is that within a sphere whose radius is about 0.4 of its atom's shortest bond.", "The values with spin–orbit coupling rest on a further run, with no atom moved and the spins started along c. All the others leave it out.", "Few compounds of Pa have been made, so a missing competing phase is likelier than usual.", "A partly filled 5f shell has several states in r²SCAN, and a calculation can end in one that is up to 0.1 eV per atom above the lowest, with another gap and another ranking of the magnetic orders.", "The moments on protactinium are the spins alone, without the orbital moment, which opposes the spin and is usually as large or larger. The real moments on protactinium, and their order, may be quite different, or they may vanish.", "r²SCAN puts the filled 5f levels of protactinium too high and the empty ones too low, so the real gap may be much wider than r²SCAN's, as it was by 1.5 to 2 eV in our tests of three dioxides.", "With spin–orbit coupling a gap in r²SCAN+rVV10 is usually too narrow, so it needn't be nearer the real one than the gap without."], "caution": "Some of these results are doubtful; see the notes after them.", "structure": {"cell": {"a": 7.424, "b": 7.975, "c": 12.743, "beta": 124.25}, "sites": [["In", "4e", 0.2805, 0.0875, 0.7583], ["Pa", "2a", 0, 0, 0], ["Br", "4e", 0.1604, 0.0154, 0.258], ["Br", "4e", 0.2327, 0.7024, 0.0465], ["Br", "4e", 0.3565, 0.1876, 0.0434]], "relaxed_in": "r²SCAN+rVV10", "starting_structure": "a calculated one from the Alexandria database"}, "values": {"magnetic_order": "ferromagnetic", "kind_of_order_is_decided_in_this_method": false, "net_moment_μB_per_formula_unit": 1.0, "magnetisation_T": 0.037, "site_moments_μB": {"Pa": 0.96}, "with_spin_orbit": {"sizes_of_spin_moments_μB": {"Pa": 0.89}, "net_spin_moment_μB_per_formula_unit": 0.94}, "without_it_on_the_same_k_points": {"sizes_of_spin_moments_μB": {"Pa": 0.96}, "net_spin_moment_μB_per_formula_unit": 1.0}, "list_of_orders": [{"order": "spins opposed in none of the Pa–Pa pairs at 7.42 Å and all at 7.52 Å", "energy_meV_per_magnetic_atom": -0.1}, {"order": "spins opposed in none of the Pa–Pa pairs at 7.42 Å and half at 7.52 Å", "energy_meV_per_magnetic_atom": 0.0}, {"order": "parallel spins", "energy_meV_per_magnetic_atom": 0}, {"order": "spins opposed in all of the Pa–Pa pairs at 7.42 Å and all at 7.52 Å", "energy_meV_per_magnetic_atom": 0.0}]}, "ground_state": {"method": "r²SCAN+rVV10", "program": "dft", "energy_above_hull_meV_per_atom": 0}, "notes_on_the_results": {"notes": ["By their coarse meshes of k-points, the list's energies can be several meV off.", "The crystal's relaxation moved far from the starting structure.", "The magnetic order is undecided, since the lowest states are too close to rank with confidence. One of them has opposed spins and no net moment, and the values are for another. The spins lie 7.4 Å or more apart and hardly couple, so they would be paramagnetic at all but the lowest temperatures.", "No state is clearly lower than this one, of those found from 12 collinear starts. The list's distances and energies, per Pa, are from rougher runs with fewer k-points, on the structure relaxed from parallel spins. With the full k-points, and relaxed only where that promised a gain, the best other state lies 0.1 meV per Pa lower. That is so slight that parallel spins are shown by convention. The gap depends on the order: in r²SCAN+rVV10 and on the same k-points, another state, with opposed spins and no net moment, has a gap that is 0.06 eV wider. The list leaves out further states, from 0.0 up."]}}